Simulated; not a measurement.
{"formula": "HgCdS2", "space_group": "Pmn2_1", "property": "refractive index and optical absorption", "method": {"name": "r²SCAN+rVV10 by independent particles, moved to HSE06's gap, without excitons, local fields, phonons or spin–orbit coupling", "program": "dft", "known_error": "In our tests on 54 crystals with direct gaps over 1.2 eV, it missed the refractive index measured below the gap by 3% on average, while Abbe numbers were about a quarter too high, and absorption near the edge was often only half the measured."}, "notes": ["The onsets share the error of HSE06's gap. In our tests on 150 semiconductors to which it gave 1 to 4 eV, HSE06 missed the measured gap by 0.3 eV on average, and was up to about 1 eV too narrow in ionic ones.", "The remaining notes are on the crystal's structure and ground state.", "Without spin–orbit coupling, a narrow gap in r²SCAN+rVV10 of a compound of Sb, Te, Hg or Tl can be too wide as well as too narrow."], "caution": "Some of these results are doubtful; see the notes after them.", "values": {"refractive_index_at_long_wavelengths": 2.55, "electronic_permittivity": 6.51, "refractive_index_at_589_nm": 2.65, "refractive_index_at_589_nm_by_polarisation": {"along a": 2.64, "along b": 2.63, "along c": 2.68}, "birefringence_at_long_wavelengths": 0.023, "birefringence_at_589_nm": 0.047, "abbe_number": null, "onset_of_direct_absorption_at_1_per_μm_eV": 1.29, "onset_above_band_gap_eV": 0.06, "onset_of_direct_absorption_at_10_per_μm_eV": 2.59, "direct_absorption_at_589_nm_per_μm": 7.5, "efficiency_of_an_ideal_solar_cell_0.5_μm_thick_by_direct_absorption_percent": 31.3}, "structure": {"cell": {"a": 4.162, "b": 7.181, "c": 6.779}, "sites": [["Hg", "2a", 0, 0.0849, 0], ["Cd", "2a", 0, 0.4175, 0.4984], ["S", "2a", 0, 0.0847, 0.6223], ["S", "2a", 0, 0.4205, 0.1244]], "relaxed_in": "r²SCAN+rVV10", "starting_structure": "a calculated one from the Alexandria database"}, "ground_state": {"method": "r²SCAN+rVV10", "program": "dft", "energy_above_hull_meV_per_atom": 25, "magnetic_order": "none"}, "notes_on_the_results": {"notes": ["Every transition is moved up by 0.62 eV, which makes the least direct gap 1.24 eV, as in HSE06. That is also its band gap.", "The transition across r²SCAN+rVV10's least direct gap, at Γ, is allowed: its Kane energy 2|p|²/m is 2.5 eV, as a mean over polarisations (7.5 along a, 0.00 along b and 0.00 along c). Another strong transition lies only 0.08 eV higher, and isn't counted.", "Some polarisation reaches 1 per μm at 1.25 eV, and at 1.37 eV all of them do, a spread of 0.12 eV. By axis, it is first reached at 1.25 eV along a, 1.30 eV along b and 1.37 eV along c.", "Up to 8 eV, the mean ε₂, smoothed, has peaks of 6.8 at 5.0 eV and 8.9 at 7.6 eV.", "Light of 589 nm lies above the direct gap, so the index there is the real part of a complex one, which we haven't tested and which can change fast with the wavelength. The mean index doesn't rise from 656 nm to 486, where it is 2.68 and 2.63, so it has no Abbe number.", "Sunlight (AM1.5G) offers 38.2 mA/cm² above the band gap of 1.24 eV, of which a film 500 nm thick on a mirror, with no reflection at its front, absorbs 36.2. With only the radiative loss of a perfect absorber with that gap, a film's efficiency would be 31.3%. That is as uncertain as the absorption near the edge.", "The shift exceeds the gap that it corrects, so the strength of the absorption near the edge is uncertain. If p, d or f levels of Hg form a band edge, spin–orbit coupling mixes them, which can shrink the spread between polarisations."]}, "run_times": {"this_property": ["HSE06 single point (8 atoms, 108 k-points): 87 s on 16 vCPUs (Intel Xeon).", "r²SCAN+rVV10 single point with independent-particle optics, 2 runs (8 atoms, 160 k-points): 51 s (1 k-point for the optics, 13 empty bands) and 15 min (38 empty bands) on 4 vCPUs (Intel Xeon).", "Together these used 86 vCPU-minutes."]}}